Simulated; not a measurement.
{"formula": "BiZnF6", "space_group": "P-31c", "property": "lattice thermal conductivity", "of": {"temperature_K": 300}, "method": {"name": "harmonic phonons by finite displacements in r²SCAN", "program": "Our DFT code for the forces and phonopy 4.13 for the interpolation, with our own scripts for the force constants and sums", "known_error": "In our tests of r²SCAN, 11 of 136 crystals with a measured structure had an imaginary mode, and in 7 crystals whose lowest mode was at 20i to 73i cm⁻¹, VASP's lay within 9 cm⁻¹ of it."}, "notes": ["The electrons are smeared by 0.15 eV, which weakens any anomaly that comes from the Fermi surface.", "The k-points can move a metal's low modes far: in our tests a denser mesh raised one by half in one metal, and made a large imaginary one real in another.", "The spectrum is that of this magnetic state, and weak moments that the real metal lacks could hide an instability.", "The vibrations are calculated without spin–orbit coupling, which can shift them with such heavy atoms.", "The remaining notes are on the crystal's structure and ground state.", "Without a U, r²SCAN can turn an insulating oxide or halide with moments into a metal.", "r²SCAN can give a metal moments that are too large, or that the real one lacks, and can choose the wrong order."], "caution": "Some of these results are doubtful; see the notes after them.", "structure": {"cell": {"a": 5.205, "c": 9.857}, "sites": [["Bi", "2b", 0, 0, 0], ["Zn", "2c", "1/3", "2/3", 0.25], ["F", "12i", 0.0352, 0.349, 0.1289]], "relaxed_in": "r²SCAN", "starting_structure": "a calculated one from the Alexandria database"}, "values": {"conductivity_W_per_m_K": null}, "ground_state": {"method": "r²SCAN", "program": "our DFT code", "energy_above_hull_meV_per_atom": 61, "magnetic_order": "ferromagnetic", "kind_of_order_is_decided_in_this_method": false}, "notes_on_the_results": {"notes": ["No conductivity was calculated, since the Boltzmann equation needs every phonon to be real.", "The imaginary modes weren't calculated again with more k-points, although too few can make one where the bands are steep.", "There are imaginary modes at 2 of the 4 wavevectors that were calculated. The lowest calculated mode is 148i cm⁻¹ at M. It has 97% of its kinetic energy on F. F moves furthest. So in r²SCAN the crystal would distort at 0 K, but that functional can invent such a mode in a magnetic metal. In our test it gave a stable ferromagnet (hcp Co) a mode of about 250i cm⁻¹ in two codes, where PBEsol has a real one at 266 cm⁻¹.", "The remaining notes are on the crystal's structure and ground state.", "Another structure of this formula, one from the Materials Project in space group R-3, lies 8 meV per atom below the crystal.", "The magnetic order is undecided, since no order with opposed spins was tried.", "By the formula's charges, its Bi has a partly filled s shell, so in the real crystal those ions may split into two valences, and have no moments. In our tests the lowest forms of BaBiO₃, SrBiO₃ and BiO₂ had two Bi sites and no moments."]}, "run_times": {"this_property": ["Our DFT code, r²SCAN single point, 41 runs (spin-polarised): from 22 s (16 atoms, 192 k-points) to 4.6 min (32 atoms, 96 k-points) on 16 vCPUs (AMD EPYC), summing to 1.8 h.", "phonopy, phonon spectrum and thermal properties from given force constants (16 atoms): 4 s on 4 vCPUs (AMD EPYC).", "phonopy, phonon density of states from given force constants (16 atoms): 2 s on 4 vCPUs (AMD EPYC).", "Together these used 29 vCPU-hours."]}}